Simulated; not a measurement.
{"formula": "Sr3BiGaO6", "space_group": "P2_1/c", "property": "electric field gradients and quadrupole couplings", "method": {"name": "r²SCAN", "program": "dft", "known_error": "In our tests on 74 crystals, 83 quadrupole couplings of various elements lay typically 10% from the measured ones, and within 25% four times in five, though small ones can be far off."}, "notes": ["The gradients are for atoms at rest. Vzz is the tensor's principal value of largest size. A coupling is the size of eQVzz/h, for the isotope's tabulated quadrupole moment Q (Stone, IAEA, INDC(NDS)-0833, 2021, and for Bi arXiv:2503.19488). A site's number counts its element's sites in the structure's order. The gradients are calculated with harder PAW data than usual, which can change the gradients at elements other than Bi by about a tenth.", "Spin–orbit coupling is left out, which can move the gradients at and beside Bi. In our tests it moved some heavy elements' by next to nothing, and Bi's in Bi₂Se₃ by over half.", "The remaining notes are on the crystal's structure and ground state.", "With spin–orbit coupling a gap in r²SCAN is usually too narrow, so it needn't be nearer the real one than the gap without."], "caution": "Some of these results are doubtful; see the notes after them.", "values": {"sites": {"Sr1": {"Vzz_1e21_V_per_m2": -1.93, "asymmetry": 0.9, "isotope": "87Sr", "quadrupole_coupling_size_MHz": 14.2, "highest_NQR_line_MHz": 2.21}, "Sr2": {"Vzz_1e21_V_per_m2": 2.3, "asymmetry": 0.29, "isotope": "87Sr", "quadrupole_coupling_size_MHz": 16.9, "highest_NQR_line_MHz": 2.8}, "Sr3": {"Vzz_1e21_V_per_m2": -8.17, "asymmetry": 0.03, "isotope": "87Sr", "quadrupole_coupling_size_MHz": 60.2, "highest_NQR_line_MHz": 10.0}, "Bi": {"Vzz_1e21_V_per_m2": -52.1, "asymmetry": 0.24, "Vzz_axis": "at 52° to its shortest bond (to O)", "isotope": "209Bi", "quadrupole_coupling_size_MHz": 532, "highest_NQR_line_MHz": 88.2}, "Ga": {"Vzz_1e21_V_per_m2": 8.54, "asymmetry": 0.08, "isotope": "69Ga", "quadrupole_coupling_size_MHz": 35.3, "highest_NQR_line_MHz": 17.7}, "O1": {"Vzz_1e21_V_per_m2": 7.43, "asymmetry": 0.27, "isotope": "17O", "quadrupole_coupling_size_MHz": 4.6, "highest_NQR_line_MHz": 1.36}, "O2": {"Vzz_1e21_V_per_m2": 8.13, "asymmetry": 0.5, "isotope": "17O", "quadrupole_coupling_size_MHz": 5.03, "highest_NQR_line_MHz": 1.44}, "O3": {"Vzz_1e21_V_per_m2": 2.94, "asymmetry": 0.22, "isotope": "17O", "quadrupole_coupling_size_MHz": 1.82, "highest_NQR_line_MHz": 0.541}, "O4": {"Vzz_1e21_V_per_m2": 8.22, "asymmetry": 0.49, "isotope": "17O", "quadrupole_coupling_size_MHz": 5.09, "highest_NQR_line_MHz": 1.46}, "O5": {"Vzz_1e21_V_per_m2": 6.67, "asymmetry": 0.16, "isotope": "17O", "quadrupole_coupling_size_MHz": 4.13, "highest_NQR_line_MHz": 1.23}, "O6": {"Vzz_1e21_V_per_m2": 6.95, "asymmetry": 0.17, "isotope": "17O", "quadrupole_coupling_size_MHz": 4.3, "highest_NQR_line_MHz": 1.28}}}, "structure": {"cell": {"a": 5.327, "b": 23.717, "c": 7.536, "beta": 134.71}, "sites": [["Sr", "4e", 0.233, 0.1736, 0.2284], ["Sr", "4e", 0.236, 0.1744, 0.7297], ["Sr", "4e", 0.2543, 0.5574, 0.2625], ["Bi", "4e", 0.2573, 0.559, 0.7443], ["Ga", "4e", 0.2659, 0.7395, 0.2699], ["O", "4e", 0.1542, 0.063, 0.1478], ["O", "4e", 0.2333, 0.2492, 0.9795], ["O", "4e", 0.2621, 0.6571, 0.2655], ["O", "4e", 0.2662, 0.7494, 0.5202], ["O", "4e", 0.2817, 0.6462, 0.782], ["O", "4e", 0.3297, 0.052, 0.7435]], "relaxed_in": "r²SCAN", "starting_structure": "a guess, made by putting other elements into another crystal's structure, and relaxing or resizing it with learned potentials"}, "ground_state": {"method": "r²SCAN", "program": "dft", "energy_above_hull_meV_per_atom": 0, "magnetic_order": "none"}, "notes_on_the_results": {"notes": ["By Löwdin's projections, Bi's p orbital along the axis of Vzz holds 0.77 electrons, and the two across it 0.57 each on average. These counts move charge from anions to cations, so they compare only between sites with like neighbours, and to about 0.03 electron. In our tests an imbalance of under 0.2 electron followed the gradient poorly.", "Where the asymmetry is near 1, Vzz's sign and axis say little.", "The remaining notes are on the crystal's structure and ground state.", "The ground state's band edges weren't searched for again with spin–orbit coupling, so its gap with that may be too wide.", "Without spin–orbit coupling, a wide gap in r²SCAN of an oxide of Bi is typically within about 10% of the measured edge of absorption."]}, "run_times": {"this_property": ["r²SCAN single point with electric field gradients (44 atoms, 60 k-points, 800 eV cutoff): 1.7 min on 16 vCPUs (AMD EPYC).", "r²SCAN single point (44 atoms, 60 k-points): 54 s on 16 vCPUs (AMD EPYC).", "Together these used 42 vCPU-minutes."]}}